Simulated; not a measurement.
{"formula": "Ca2ZrIr3", "space_group": "P6_3/mmc", "property": "phonon-limited electrical resistivity", "method": {"name": "Harmonic phonons and their coupling to the electrons by linear response in PBEsol, with spin–orbit coupling, and then the Boltzmann equation, whose result our own script scales to the converged plasma energy", "program": "dft", "known_error": "In our tests on 16 heavy metals it gave 0.6 to 1.3 times the measured resistivities, and typically 0.85 times."}, "notes": ["The mesh of phonons stands for a supercell 11 Å wide. The electrons' smearing of 0.4 eV, with which the phonons were calculated, can hide a weak charge-density wave. For the sums over the Fermi surface, the phonons and their coupling were interpolated onto a much denser mesh.", "The resistivity that is given without an axis is the inverse of the conductivity's mean over directions, the mean free path is a mean too, and the plasma energy a root mean square.", "In our tests on 19 superconductors, which were without spin–orbit coupling, λ in PBEsol missed the value inferred from experiment by a factor of 1.4 on average.", "It's in PBEsol since we don't run r²SCAN's linear response with spin–orbit coupling."], "caution": "Some of these results are doubtful; see the notes after them.", "structure": {"cell": {"a": 5.716, "c": 8.215}, "sites": [["Ca", "4f", "1/3", "2/3", 0.0702], ["Zr", "2a", 0, 0, 0], ["Ir", "6h", 0.8232, 0.6464, 0.25]], "relaxed_in": "r²SCAN", "starting_structure": "a guess, made by putting other elements into another crystal's structure, and relaxing or resizing it with learned potentials"}, "values": {"resistivity_300K_microohm_cm": 170, "resistivity_by_axis_300K_microohm_cm": {"a": 170, "c": 190}, "resistivity_rise_300K_percent_per_K": 0.34, "resistivity_77K_microohm_cm": 37, "resistivity_of_8nm_wire_along_best_of_three_axes_300K_microohm_cm": 190, "current_weighted_mean_free_path_300K_nm": 1.6, "drude_lifetime_300K_fs": 4.1, "electronic_thermal_conductivity_by_wiedemann_franz_300K_W_per_m_K": 4.2, "plasma_energy_eV": 2.6, "plasma_energy_by_axis_eV": {"a": 2.8, "c": 2.3}, "root_mean_square_fermi_speed_1e6_m_per_s": 0.24, "states_of_both_spins_at_fermi_level_per_eV_per_atom": 0.89, "electron_phonon_coupling_lambda": 1.34, "transport_electron_phonon_coupling": 1.23, "phonon_energy_below_which_half_of_the_transport_coupling_lies_meV": 8.2, "phonon_energy_below_which_half_of_the_resistivity_at_77K_lies_meV": 7.7}, "ground_state": {"method": "r²SCAN", "program": "dft", "energy_above_hull_meV_per_atom": 0, "magnetic_order": "none"}, "notes_on_the_results": {"notes": ["A separate calculation in r²SCAN, without spin–orbit coupling, gave 98 μΩ cm at 300 K, so either value may be well off.", "The values aren't for the structure given, but for the one to which it relaxes again in PBEsol without spin–orbit coupling, where its volume is 2.3% smaller.", "The density of states is averaged over much less than 0.1 eV, and a mean over that range differs from it.", "In μΩ cm, the resistivity is 1207 times the transport coupling, λ_tr, over the square of the plasma energy in eV, times 0.98 for how fully 300 K excites the phonons, and times 0.81 for the rest: the current favours the states that scatter least, and the bands change within kT of the Fermi level. The rise with temperature and the value at 77 K are by Ziman's formula, which at 77 K lay 10 to 80% above the full Boltzmann equation in our tests.", "The mean free path is so short that a real crystal's resistivity would begin to saturate, below the value given. The wire is a square one along a, the best of three directions at right angles, whose walls scatter every electron diffusely. Wires in other directions may differ: in our two tests on cubic metals, they gave up to 7% more in NiAl, and about twice as much in ReO₃.", "The mean free path isn't scaled to the converged plasma energy, and its convergence with the mesh for the Fermi surface wasn't checked. With an eighth of the points on the mesh for the Fermi surface, the resistivity comes out 2% higher, and changes by up to 3% along single directions, and the wire's differs by 2%. The density of states on the mesh for the Fermi surface is 4% above the converged one, so λ is probably about as much too high. The figure that is given for the states at the Fermi level is the converged one, and not the mesh's. The phonons' own mesh wasn't refined.", "Its λ is over 1.3, and one so large is often overstated. In our test, three compounds with one got about two to three times the λ that measurements give. The resistivity rises with λ."]}, "run_times": {"this_property": ["PBEsol single point, 2 runs (12 atoms): 6 s (48 k-points) and 15 s (486 k-points) on 4 vCPUs (Intel Xeon).", "PBEsol relaxation (12 atoms, 245 k-points, 6 steps): 22 s on 4 vCPUs (Intel Xeon).", "PBEsol+SOC DFPT electron–phonon coupling with its ground state, Boltzmann resistivity and Eliashberg equations (12 atoms, 6×6×6 k-mesh, 2×2×2 q-mesh, 16×16×16 fine k- and q-mesh): 66 min on 60 vCPUs (Intel Xeon).", "Together these used 66 vCPU-hours."]}}